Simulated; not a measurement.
{"material": "ZrN on SiGe(110)", "family": "metallic compounds on silicon and germanium", "design": {"semiconductor": "SiGe", "face": "(110)", "contact": "ZrN"}, "name": "ZrN on SiGe(110)", "semiconductor": "SiGe", "semiconductor_face": "(110)", "contact": "ZrN", "contact_structure": "rock salt", "contact_space_group": "Fm-3m", "spin": "none, so any magnetic order is left out", "terminating_element": null, "segregated_element": null, "method": "Periodic cells of alternating semiconductor and contact, each with two interfaces and its own orientation of the contact, which takes the strain. The learned potential PET-MAD chose each cell's endings and arrangement. Our DFT code then relaxed all but the semiconductor's middle in r²SCAN (PAW, 480 eV). A barrier joins r²SCAN's Fermi level to the bulk's HSE06 band edges through the electrostatic potential in that middle, with spin–orbit coupling in the valence edge. It and the interface energy are means of the cell's two interfaces. The interface energy is against the bulk semiconductor and the strained contact, whose strain energy is the learned potential's, at the chemical potentials given, which are in the middle of any range that is left free, and against the pure element for any added atoms. That with no reservoir has each cell at the potentials that favour it least, of those that the two crystals allow. A relaxation has settled once its forces are under 0.12 eV/Å and the next step promises under 0.03 eV, or once they are under 0.35 eV/Å and two steps have gained under 0.03 eV.", "check_against_measurements": {"summary": "This method failed its comparison with measurements on such contacts. Against published barriers of 12 compound contacts on Si and Ge, half of them sputtered nitrides and most with one reading, it was 0.30 eV off (root mean square). The difference between two contacts was 0.36 eV off, which is worse than the 0.26 eV of predicting none, and had the right sign in only 7 of 18 pairs that differ by 0.2 eV or more. Three of the nitrides, including the worst miss, had an amorphous layer at the interface, which the calculation lacks, but it fails without them too. SiGe and interface energies are unchecked. So these values are this method's, and aren't known to be a real contact's.", "properties": {}}, "notes": ["every interface is clean and at 0 K; the search lets the outer 3 to 4 Å of each crystal mix, which for a reactive metal can take up most or all of the contact, as that may be only 11 Å thick", "the search is short and can miss the lowest arrangement, and the barriers have no image lowering or band bending", "the k-mesh is shifted to leave out the zone's centre, so states at a band's very edge aren't sampled; a negative barrier means that the Fermi level lies in the band, and its size is rough", "VASP supplied the band edges' small steps from the k-mesh to the true extrema, and the spin–orbit shift", "SiGe is an ordered crystal, which stands for the alloy with equal parts"], "caution": "Some of these results are doubtful; see the notes after them.", "electron_barrier_eV": 0.71, "hole_barrier_eV": 0.32, "hse06_band_gap_eV": 1.03, "interface_energy_J_per_m2": 1.65, "interface_energy_with_no_reservoir_J_per_m2": 2.17, "values_are": "means over the cells", "cells_without_a_result": 0, "barrier_standard_error_eV": 0.08, "barrier_standard_error_is": "from the difference between a cell's two interfaces", "chemical_potentials_against_the_elements_eV": {"Si": 0.01, "Ge": 0.01, "Zr": -1.94, "N": -1.94}, "cells": [{"contact_face": "(311)", "contact_strains_percent": [3.1, -3.3], "area_angstrom2": 87.0, "formula": "Ge50N45Si51Zr45", "electron_barrier_eV": 0.69, "hole_barrier_eV": 0.34, "interface_energy_J_per_m2": 1.49, "rough_electron_barriers_at_the_semiconductors_upper_and_lower_faces_from_the_field_in_its_middle_eV": [0.41, 0.97], "k_mesh": [4, 4, 1], "largest_force_eV_per_angstrom": 0.088, "relaxation_settled": true, "thickest_mixed_layer_angstrom": 0.0, "contact_atoms": 90, "contact_atoms_over_3.6_angstrom_from_the_semiconductors": 55, "structure_from_the_learned_potential": {"lattice_angstrom": [[7.841, 5.545, 0.0], [-7.841, 5.545, 0.0], [5.144, 1.034, 37.654]], "species": ["N", "N", "N", "N", "N", "Zr", "Zr", "Zr", "Zr", "Zr", "N", "N", "N", "N", "N", "Zr", "Zr", "Zr", "N", "Zr", "Zr", "N", "N", "N", "N", "Si", "Si", "Ge", "Si", "Si", "Ge", "Ge", "Ge", "Si", "Ge", "Ge", "Ge", "Ge", "Si", "Si", "Si", "Si", "Si", "Si", "Si", "Ge", "Ge", "Ge", "Ge", "Si", "Si", "Si", "Si", "Ge", "Ge", "Ge", "Ge", "Si", "Si", "Si", "Si", "Ge", "Ge", "Ge", "Ge", "Si", "Si", "Si", "Si", "Ge", "Ge", "Ge", "Ge", "Si", "Si", "Si", "Si", "Ge", "Ge", "Ge", "Ge", "Si", "Si", "Si", "Si", "Ge", "Ge", "Ge", "Ge", "Si", "Si", "Si", "Si", "Ge", "Ge", "Ge", "Ge", "Si", "Si", "Si", "Si", "Ge", "Ge", "Ge", "Ge", "Si", "Si", "Si", "Ge", "Ge", "Ge", "Ge", "Si", "Ge", "Ge", "Ge", "Si", "Si", "Si", "Si", "Si", "Ge", "Ge", "Si", "Si", "Ge", "Zr", "Zr", "Zr", "Zr", "Zr", "N", "N", "N", "N", "N", "Zr", "Zr", "Zr", "Zr", "Zr", "N", "N", "N", "N", "N", "Zr", "Zr", "Zr", "Zr", "Zr", "N", "N", "N", "N", "N", "Zr", "Zr", "Zr", "Zr", "Zr", "N", "N", "N", "N", "N", "Zr", "Zr", "Zr", "Zr", "Zr", "N", "N", "N", "N", "N", "Zr", "Zr", "Zr", "Zr", "Zr", "N", "N", "N", "N", "N", "Zr", "Zr", "Zr", "Zr", "Zr"], "cartesian_positions_angstrom": [[-1.543, 1.572, -16.092], [1.564, 1.572, -16.09], [0.012, 7.008, -15.948], [3.199, 7.032, -15.946], [-3.176, 7.032, -15.943], [-1.572, 8.546, -15.318], [1.594, 8.546, -15.319], [3.102, 3.022, -15.232], [-3.08, 3.021, -15.235], [0.011, 2.914, -15.058], [-4.736, 4.532, -14.786], [4.758, 4.531, -14.79], [0.011, 10.006, -14.774], [1.62, 4.58, -14.719], [-1.596, 4.579, -14.715], [-3.201, 5.993, -13.973], [3.227, 5.994, -13.974], [0.012, 5.992, -13.929], [0.009, 1.498, -13.607], [-6.296, 5.645, -13.572], [6.321, 5.642, -13.571], [4.965, 7.376, -13.365], [-4.943, 7.377, -13.365], [-1.628, 7.387, -13.32], [1.653, 7.386, -13.321], [-2.249, 2.723, -11.958], [2.271, 2.728, -11.957], [0.012, 3.912, -11.942], [-1.869, 8.314, -11.861], [1.893, 8.314, -11.863], [-4.033, 4.326, -11.734], [4.058, 4.326, -11.734], [0.012, 9.79, -11.587], [0.007, 5.422, -9.976], [-1.917, 6.891, -9.866], [1.932, 6.893, -9.867], [-5.81, 6.974, -9.863], [5.826, 6.972, -9.862], [-3.912, 5.543, -9.725], [3.924, 5.544, -9.727], [0.008, 0.112, -9.729], [-1.928, 8.304, -7.895], [1.938, 8.304, -7.894], [-1.952, 2.789, -7.884], [1.962, 2.79, -7.885], [0.006, 4.183, -7.898], [0.007, 9.74, -7.82], [3.94, 4.144, -7.802], [-3.926, 4.143, -7.801], [-3.923, 5.553, -5.869], [0.002, 0.011, -5.859], [0.002, 5.536, -5.903], [3.927, 5.553, -5.869], [1.957, 6.935, -5.902], [-1.949, 6.935, -5.902], [5.888, 6.945, -5.901], [-5.881, 6.945, -5.902], [-1.96, 8.317, -3.921], [1.96, 2.772, -3.921], [1.96, 8.317, -3.921], [-1.96, 2.772, -3.921], [-3.921, 4.158, -3.921], [0.0, 9.703, -3.921], [0.0, 4.158, -3.921], [3.921, 4.158, -3.921], [0.0, 0.0, -1.96], [3.921, 5.545, -1.96], [-3.921, 5.545, -1.96], [0.0, 5.545, -1.96], [-1.96, 6.931, -1.96], [-5.881, 6.931, -1.96], [1.96, 6.931, -1.96], [5.881, 6.931, -1.96], [1.96, 2.772, 0.0], [-1.96, 2.772, 0.0], [-1.96, 8.317, 0.0], [1.96, 8.317, 0.0], [0.0, 9.703, 0.0], [3.921, 4.158, 0.0], [-3.921, 4.158, 0.0], [0.0, 4.158, 0.0], [3.921, 5.545, 1.96], [0.0, 5.545, 1.96], [-7.841, 5.545, 1.96], [-3.921, 5.545, 1.96], [-5.881, 6.931, 1.96], [5.881, 6.931, 1.96], [-1.96, 6.931, 1.96], [1.96, 6.931, 1.96], [-1.96, 2.772, 3.921], [1.96, 8.317, 3.921], [1.96, 2.772, 3.921], [-1.96, 8.317, 3.921], [3.921, 4.158, 3.921], [0.0, 4.158, 3.921], [0.0, 9.703, 3.921], [-3.921, 4.158, 3.921], [0.005, 5.536, 5.897], [-3.931, 5.548, 5.889], [3.908, 5.514, 5.911], [0.001, 0.004, 5.89], [5.864, 6.908, 5.856], [1.964, 6.94, 5.885], [-5.885, 6.93, 5.889], [-1.956, 6.916, 5.867], [-2.016, 2.771, 7.786], [1.963, 8.369, 7.839], [-1.912, 8.292, 7.827], [0.004, 4.101, 7.838], [3.904, 4.082, 7.87], [-0.012, 9.756, 7.885], [-3.914, 4.231, 7.894], [1.94, 2.668, 7.918], [5.715, 6.967, 9.752], [1.96, 6.899, 9.724], [-1.764, 6.995, 9.848], [0.099, 5.38, 9.899], [3.844, 5.42, 9.9], [7.635, 5.481, 9.974], [-3.747, 5.49, 9.986], [1.868, 1.562, 10.04], [3.367, 3.301, 11.181], [-2.638, 3.362, 11.195], [-0.978, 8.912, 11.194], [0.68, 3.363, 11.208], [1.858, 8.744, 11.326], [2.021, 5.314, 12.595], [5.172, 5.186, 12.585], [-7.366, 5.159, 12.671], [-4.299, 5.132, 12.636], [-1.118, 5.201, 12.608], [-1.112, 0.995, 13.354], [-2.7, 6.523, 13.354], [3.616, 6.554, 13.38], [0.422, 6.556, 13.397], [-5.823, 6.536, 13.372], [3.584, 2.508, 13.946], [0.454, 2.521, 13.952], [-1.128, 8.043, 13.983], [-2.684, 2.492, 13.978], [2.017, 8.046, 14.064], [2.019, 4.093, 14.578], [5.151, 4.078, 14.574], [-1.113, 4.072, 14.588], [0.439, 9.595, 14.64], [-4.246, 4.046, 14.638], [3.588, 5.532, 15.396], [0.444, 5.532, 15.409], [6.722, 5.538, 15.403], [-2.692, 5.534, 15.401], [-5.821, 5.536, 15.433], [-4.254, 7.087, 16.035], [0.452, 1.545, 16.033], [-1.123, 7.083, 16.044], [2.017, 7.062, 16.083], [5.158, 7.087, 16.033], [0.444, 8.594, 16.776], [-2.696, 8.6, 16.745], [-4.25, 3.046, 16.781], [-1.114, 3.049, 16.76], [2.016, 3.052, 16.753], [-2.684, 4.548, 17.48], [-5.82, 4.546, 17.49], [0.448, 4.55, 17.478], [3.585, 4.563, 17.459], [-1.119, 10.107, 17.463], [2.014, 6.078, 18.154], [-1.124, 6.079, 18.157], [5.156, 6.094, 18.134], [0.452, 0.543, 18.147], [-4.254, 6.081, 18.156], [-1.114, 2.053, 18.821], [3.584, 7.592, 18.834], [2.031, 2.067, 18.828], [-2.686, 7.609, 18.849], [0.437, 7.606, 18.842], [3.595, 3.602, 19.518], [0.454, 3.562, 19.546], [-1.129, 9.148, 19.52], [2.012, 9.107, 19.552], [-2.687, 3.551, 19.55], [0.46, 10.608, 20.262], [5.156, 5.071, 20.254], [-4.238, 5.076, 20.25], [-1.133, 5.076, 20.25], [2.01, 5.059, 20.268], [-2.688, 6.632, 20.948], [-5.788, 6.608, 20.895], [0.412, 6.607, 20.899], [3.579, 6.578, 20.899], [-1.111, 1.036, 20.895]]}, "structure_relaxed_in_r2scan": {"lattice_angstrom": [[7.841, 5.545, 0.0], [-7.841, 5.545, 0.0], [5.162, 0.99, 37.591]], "species": ["N", "N", "N", "N", "N", "Zr", "Zr", "Zr", "Zr", "Zr", "N", "N", "N", "N", "N", "Zr", "Zr", "Zr", "N", "Zr", "Zr", "N", "N", "N", "N", "Si", "Si", "Ge", "Si", "Si", "Ge", "Ge", "Ge", "Si", "Ge", "Ge", "Ge", "Ge", "Si", "Si", "Si", "Si", "Si", "Si", "Si", "Ge", "Ge", "Ge", "Ge", "Si", "Si", "Si", "Si", "Ge", "Ge", "Ge", "Ge", "Si", "Si", "Si", "Si", "Ge", "Ge", "Ge", "Ge", "Si", "Si", "Si", "Si", "Ge", "Ge", "Ge", "Ge", "Si", "Si", "Si", "Si", "Ge", "Ge", "Ge", "Ge", "Si", "Si", "Si", "Si", "Ge", "Ge", "Ge", "Ge", "Si", "Si", "Si", "Si", "Ge", "Ge", "Ge", "Ge", "Si", "Si", "Si", "Si", "Ge", "Ge", "Ge", "Ge", "Si", "Si", "Si", "Ge", "Ge", "Ge", "Ge", "Si", "Ge", "Ge", "Ge", "Si", "Si", "Si", "Si", "Si", "Ge", "Ge", "Si", "Si", "Ge", "Zr", "Zr", "Zr", "Zr", "Zr", "N", "N", "N", "N", "N", "Zr", "Zr", "Zr", "Zr", "Zr", "N", "N", "N", "N", "N", "Zr", "Zr", "Zr", "Zr", "Zr", "N", "N", "N", "N", "N", "Zr", "Zr", "Zr", "Zr", "Zr", "N", "N", "N", "N", "N", "Zr", "Zr", "Zr", "Zr", "Zr", "N", "N", "N", "N", "N", "Zr", "Zr", "Zr", "Zr", "Zr", "N", "N", "N", "N", "N", "Zr", "Zr", "Zr", "Zr", "Zr"], "cartesian_positions_angstrom": [[-1.548, 1.594, -16.036], [1.558, 1.595, -16.039], [0.006, 7.056, -15.896], [3.19, 7.066, -15.883], [-3.181, 7.066, -15.885], [-1.585, 8.569, -15.29], [1.596, 8.567, -15.296], [3.088, 3.041, -15.178], [-3.076, 3.04, -15.179], [0.001, 2.918, -14.971], [-4.744, 4.568, -14.747], [4.754, 4.568, -14.749], [0.004, 10.044, -14.717], [1.624, 4.622, -14.665], [-1.614, 4.62, -14.66], [-3.208, 6.004, -13.884], [3.222, 6.008, -13.886], [0.007, 5.995, -13.872], [0.005, 1.507, -13.5], [-6.314, 5.658, -13.505], [6.324, 5.656, -13.505], [4.974, 7.389, -13.32], [-4.966, 7.39, -13.321], [-1.646, 7.399, -13.281], [1.655, 7.396, -13.278], [-2.226, 2.756, -11.904], [2.234, 2.758, -11.905], [0.002, 3.953, -11.891], [-1.88, 8.324, -11.801], [1.887, 8.322, -11.8], [-4.043, 4.314, -11.714], [4.049, 4.315, -11.715], [0.004, 9.777, -11.569], [0.002, 5.435, -9.915], [-1.936, 6.892, -9.837], [1.94, 6.891, -9.836], [-5.831, 6.966, -9.85], [5.835, 6.966, -9.849], [-3.93, 5.541, -9.704], [3.934, 5.542, -9.704], [0.002, 0.088, -9.691], [-1.94, 8.306, -7.866], [1.944, 8.306, -7.865], [-1.954, 2.791, -7.865], [1.957, 2.791, -7.866], [0.002, 4.177, -7.861], [0.002, 9.723, -7.794], [3.929, 4.14, -7.79], [-3.925, 4.139, -7.789], [-3.923, 5.551, -5.864], [0.001, 0.01, -5.851], [0.001, 5.543, -5.886], [3.925, 5.551, -5.864], [1.957, 6.93, -5.889], [-1.954, 6.93, -5.89], [5.885, 6.937, -5.897], [-5.882, 6.937, -5.897], [-1.96, 8.317, -3.921], [1.96, 2.772, -3.921], [1.96, 8.317, -3.921], [-1.96, 2.772, -3.921], [-3.921, 4.158, -3.921], [0.0, 9.703, -3.921], [0.0, 4.158, -3.921], [3.921, 4.158, -3.921], [0.0, 0.0, -1.96], [3.921, 5.545, -1.96], [-3.921, 5.545, -1.96], [0.0, 5.545, -1.96], [-1.96, 6.931, -1.96], [-5.881, 6.931, -1.96], [1.96, 6.931, -1.96], [5.881, 6.931, -1.96], [1.96, 2.772, 0.0], [-1.96, 2.772, 0.0], [-1.96, 8.317, 0.0], [1.96, 8.317, 0.0], [0.0, 9.703, 0.0], [3.921, 4.158, 0.0], [-3.921, 4.158, 0.0], [0.0, 4.158, 0.0], [3.921, 5.545, 1.96], [0.0, 5.545, 1.96], [-7.841, 5.545, 1.96], [-3.921, 5.545, 1.96], [-5.881, 6.931, 1.96], [5.881, 6.931, 1.96], [-1.96, 6.931, 1.96], [1.96, 6.931, 1.96], [-1.96, 2.772, 3.921], [1.96, 8.317, 3.921], [1.96, 2.772, 3.921], [-1.96, 8.317, 3.921], [3.921, 4.158, 3.921], [0.0, 4.158, 3.921], [0.0, 9.703, 3.921], [-3.921, 4.158, 3.921], [-0.011, 5.54, 5.884], [-3.932, 5.545, 5.89], [3.92, 5.528, 5.888], [0.004, 0.003, 5.885], [5.878, 6.916, 5.854], [1.958, 6.922, 5.866], [-5.885, 6.934, 5.894], [-1.97, 6.921, 5.864], [-1.999, 2.752, 7.8], [1.96, 8.331, 7.806], [-1.926, 8.283, 7.826], [-0.001, 4.13, 7.844], [3.909, 4.114, 7.855], [-0.012, 9.72, 7.862], [-3.92, 4.186, 7.876], [1.942, 2.715, 7.897], [5.782, 6.944, 9.79], [1.96, 6.958, 9.771], [-1.847, 6.992, 9.878], [0.091, 5.429, 9.903], [3.845, 5.46, 9.878], [7.684, 5.375, 9.981], [-3.82, 5.398, 9.99], [1.901, 1.647, 10.046], [3.497, 3.349, 11.213], [-2.537, 3.373, 11.233], [-1.163, 8.951, 11.227], [0.598, 3.409, 11.224], [1.989, 8.883, 11.305], [2.026, 5.341, 12.612], [5.187, 5.242, 12.651], [-7.352, 5.184, 12.688], [-4.269, 5.164, 12.689], [-1.117, 5.227, 12.675], [-1.098, 1.04, 13.398], [-2.678, 6.581, 13.385], [3.616, 6.592, 13.41], [0.443, 6.595, 13.41], [-5.806, 6.589, 13.385], [3.603, 2.525, 13.989], [0.46, 2.542, 13.977], [-1.106, 8.077, 14.005], [-2.68, 2.525, 14.002], [2.032, 8.072, 14.059], [2.026, 4.119, 14.597], [5.167, 4.111, 14.602], [-1.109, 4.1, 14.63], [0.46, 9.632, 14.662], [-4.233, 4.079, 14.67], [3.595, 5.564, 15.414], [0.463, 5.577, 15.409], [6.746, 5.574, 15.424], [-2.681, 5.586, 15.42], [-5.809, 5.584, 15.429], [-4.247, 7.09, 16.073], [0.46, 1.552, 16.063], [-1.106, 7.077, 16.078], [2.034, 7.077, 16.102], [5.172, 7.088, 16.061], [0.455, 8.615, 16.768], [-2.684, 8.621, 16.74], [-4.241, 3.074, 16.775], [-1.095, 3.082, 16.753], [2.033, 3.066, 16.762], [-2.671, 4.567, 17.49], [-5.808, 4.565, 17.49], [0.462, 4.576, 17.484], [3.594, 4.592, 17.474], [-1.108, 10.128, 17.474], [2.026, 6.089, 18.152], [-1.114, 6.082, 18.172], [5.171, 6.109, 18.159], [0.467, 0.546, 18.156], [-4.242, 6.08, 18.167], [-1.099, 2.063, 18.804], [3.593, 7.599, 18.815], [2.046, 2.08, 18.828], [-2.678, 7.628, 18.855], [0.446, 7.62, 18.84], [3.611, 3.602, 19.512], [0.463, 3.552, 19.546], [-1.12, 9.146, 19.514], [2.029, 9.098, 19.547], [-2.672, 3.543, 19.541], [0.465, 10.608, 20.255], [5.167, 5.067, 20.25], [-4.228, 5.085, 20.243], [-1.123, 5.088, 20.244], [2.026, 5.064, 20.253], [-2.678, 6.617, 20.944], [-5.788, 6.603, 20.898], [0.436, 6.597, 20.906], [3.599, 6.584, 20.893], [-1.104, 1.037, 20.89]]}}, {"contact_face": "(111)", "contact_strains_percent": [0.8, -1.3], "area_angstrom2": 108.7, "formula": "Ge68N60Si65Zr72", "electron_barrier_eV": 0.53, "hole_barrier_eV": 0.51, "interface_energy_J_per_m2": 1.72, "k_mesh": [4, 2, 1], "largest_force_eV_per_angstrom": 0.088, "relaxation_settled": true, "thickest_mixed_layer_angstrom": 0.0, "contact_atoms": 132, "contact_atoms_over_3.6_angstrom_from_the_semiconductors": 101, "structure_from_the_learned_potential": {"lattice_angstrom": [[-7.841, 5.545, 0.0], [-3.921, -11.089, 0.0], [4.179, 2.997, 41.561]], "species": ["Zr", "Zr", "Zr", "Zr", "Zr", "Zr", "Zr", "Zr", "Zr", "Zr", "Zr", "Zr", "N", "N", "N", "N", "N", "N", "N", "N", "N", "N", "N", "N", "Zr", "Zr", "Zr", "Zr", "Zr", "Zr", "Zr", "Zr", "Zr", "Zr", "Zr", "Zr", "Ge", "Ge", "Si", "Si", "Si", "Ge", "Si", "Ge", "Si", "Ge", "Ge", "Ge", "Ge", "Si", "Si", "Ge", "Ge", "Si", "Ge", "Si", "Si", "Ge", "Si", "Ge", "Si", "Ge", "Ge", "Si", "Si", "Ge", "Si", "Ge", "Si", "Si", "Si", "Si", "Si", "Ge", "Ge", "Ge", "Ge", "Ge", "Si", "Si", "Si", "Si", "Si", "Ge", "Ge", "Ge", "Ge", "Ge", "Si", "Si", "Si", "Si", "Si", "Ge", "Ge", "Ge", "Ge", "Ge", "Si", "Si", "Si", "Si", "Si", "Ge", "Ge", "Ge", "Ge", "Ge", "Si", "Si", "Si", "Si", "Si", "Ge", "Ge", "Ge", "Ge", "Ge", "Si", "Si", "Si", "Si", "Si", "Ge", "Ge", "Ge", "Ge", "Ge", "Si", "Si", "Si", "Si", "Si", "Ge", "Ge", "Ge", "Ge", "Ge", "Ge", "Si", "Ge", "Ge", "Si", "Ge", "Ge", "Si", "Si", "Si", "Ge", "Si", "Si", "Ge", "Si", "Ge", "Ge", "Si", "Si", "Ge", "Ge", "Si", "Ge", "Ge", "Ge", "Ge", "Si", "Si", "Si", "Si", "Ge", "Zr", "Zr", "Zr", "Zr", "Zr", "Zr", "Zr", "Zr", "Zr", "Zr", "Zr", "Zr", "N", "N", "N", "N", "N", "N", "N", "N", "N", "N", "N", "N", "Zr", "Zr", "Zr", "Zr", "Zr", "Zr", "Zr", "Zr", "Zr", "Zr", "Zr", "Zr", "N", "N", "N", "N", "N", "N", "N", "N", "N", "N", "N", "N", "Zr", "Zr", "Zr", "Zr", "Zr", "Zr", "Zr", "Zr", "Zr", "Zr", "Zr", "Zr", "N", "N", "N", "N", "N", "N", "N", "N", "N", "N", "N", "N", "Zr", "Zr", "Zr", "Zr", "Zr", "Zr", "Zr", "Zr", "Zr", "Zr", "Zr", "Zr", "N", "N", "N", "N", "N", "N", "N", "N", "N", "N", "N", "N"], "cartesian_positions_angstrom": [[-7.902, -2.384, -16.827], [-5.296, -4.22, -16.825], [-2.347, -2.825, -16.805], [-5.621, -7.467, -16.808], [-2.668, -6.063, -16.811], [-8.255, -5.616, -16.792], [-10.855, -3.75, -16.786], [-4.963, -0.975, -16.778], [-4.652, 2.243, -16.771], [-7.575, 0.877, -16.773], [-7.259, 4.097, -16.768], [-2.026, 0.41, -16.763], [-3.438, -4.347, -15.499], [-6.391, -5.769, -15.504], [-8.625, -0.678, -15.486], [-6.043, -2.574, -15.476], [-3.109, -1.124, -15.455], [-8.983, -3.894, -15.451], [-4.102, -10.834, -15.443], [-6.672, -8.992, -15.44], [-3.767, -7.593, -15.447], [-9.357, -7.15, -15.427], [-8.362, 2.568, -15.417], [-5.726, 0.725, -15.409], [-4.55, -5.9, -14.266], [-6.79, -0.902, -14.224], [-7.46, -7.315, -14.22], [-9.69, -2.168, -14.205], [-7.134, -4.07, -14.181], [-4.15, -2.677, -14.184], [-1.632, -4.525, -14.174], [-10.106, -5.4, -14.163], [-1.284, -1.301, -14.156], [-3.872, 0.612, -14.111], [-6.499, 2.4, -14.109], [-4.8, -9.116, -14.079], [-7.998, 0.122, -12.108], [-5.73, -6.962, -12.113], [-5.638, -3.263, -12.005], [-2.113, -2.872, -12.009], [-4.858, 2.227, -11.951], [-7.586, 4.646, -11.959], [-10.254, -3.499, -11.954], [-7.91, -2.416, -11.969], [-6.443, -9.235, -11.927], [-3.174, -6.566, -11.943], [-8.762, -6.378, -11.924], [-4.036, -1.166, -11.875], [-5.792, -4.289, -9.859], [-7.904, -5.509, -9.84], [-3.72, -5.53, -9.81], [-5.727, 1.427, -9.776], [-1.969, -3.894, -9.75], [-7.838, 0.314, -9.775], [-2.014, 1.15, -9.711], [-7.825, 5.449, -9.719], [-3.98, -0.191, -9.673], [-9.88, -4.165, -9.674], [-5.914, -2.839, -7.909], [-7.819, -1.346, -7.966], [-5.883, -8.331, -7.913], [-7.817, -6.912, -7.885], [-3.913, -6.93, -7.871], [-5.822, 2.783, -7.821], [-9.792, -2.705, -7.832], [-7.814, 4.106, -7.769], [-1.978, -2.721, -7.724], [-3.982, -1.473, -7.712], [-3.928, 0.022, -5.854], [-7.835, -5.556, -5.893], [0.019, 0.026, -5.874], [-3.946, -5.55, -5.895], [-7.824, -0.029, -5.921], [-5.906, -4.156, -5.891], [-5.878, 1.387, -5.873], [-1.956, -4.202, -5.86], [-1.952, 1.407, -5.908], [-9.773, -4.139, -5.891], [-5.881, -8.317, -3.921], [-5.881, -2.772, -3.921], [-9.802, -2.772, -3.921], [-1.96, -2.772, -3.921], [-5.881, 2.772, -3.921], [-3.921, -1.386, -3.921], [-7.841, -6.931, -3.921], [-7.841, 4.158, -3.921], [-3.921, -6.931, -3.921], [-7.841, -1.386, -3.921], [-3.921, -5.545, -1.96], [-3.921, 0.0, -1.96], [-7.841, 0.0, -1.96], [-11.762, -5.545, -1.96], [-7.841, -5.545, -1.96], [-1.96, 1.386, -1.96], [-5.881, -4.158, -1.96], [-9.802, -4.158, -1.96], [-1.96, -4.158, -1.96], [-5.881, 1.386, -1.96], [-1.96, -2.772, 0.0], [-5.881, -8.317, 0.0], [-5.881, 2.772, 0.0], [-9.802, -2.772, 0.0], [-5.881, -2.772, 0.0], [-3.921, -6.931, 0.0], [-3.921, -1.386, 0.0], [-7.841, -1.386, 0.0], [-7.841, 4.158, 0.0], [-7.841, -6.931, 0.0], [-11.762, -5.545, 1.96], [-3.921, -5.545, 1.96], [-7.841, -5.545, 1.96], [-7.841, 0.0, 1.96], [-3.921, 0.0, 1.96], [-1.96, -4.158, 1.96], [-1.96, 1.386, 1.96], [-5.881, 1.386, 1.96], [-9.802, -4.158, 1.96], [-5.881, -4.158, 1.96], [-9.802, -2.772, 3.921], [-1.96, -2.772, 3.921], [-5.881, -2.772, 3.921], [-5.881, 2.772, 3.921], [-5.881, -8.317, 3.921], [-7.841, 4.158, 3.921], [-3.921, -6.931, 3.921], [-7.841, -6.931, 3.921], [-7.841, -1.386, 3.921], [-3.921, -1.386, 3.921], [-7.84, -0.015, 5.876], [-0.024, -0.003, 5.89], [-3.924, -0.026, 5.915], [-7.87, -5.519, 5.872], [-3.889, -5.531, 5.88], [-9.836, -4.154, 5.883], [-1.936, -4.143, 5.898], [-5.869, -4.181, 5.875], [-5.885, 1.374, 5.885], [-1.973, 1.401, 5.888], [-7.84, -1.508, 7.756], [-5.885, -8.158, 7.754], [-3.917, -1.469, 7.872], [-7.912, -6.901, 7.823], [-5.913, 2.782, 7.834], [-7.852, 4.193, 7.886], [-3.882, -6.853, 7.876], [-9.834, -2.806, 7.872], [-1.929, -2.798, 7.904], [-5.892, -2.866, 7.876], [-5.893, -9.538, 9.627], [-7.786, -0.1, 9.638], [-3.839, 0.091, 9.677], [-5.876, 1.315, 9.712], [-3.994, -10.939, 9.78], [-6.021, -4.276, 9.84], [-1.821, -4.189, 9.867], [-7.977, -5.674, 9.884], [-3.917, -5.502, 9.896], [-9.807, -4.09, 9.921], [-7.724, -0.987, 11.826], [-6.032, -8.666, 11.869], [-0.735, -0.751, 11.883], [-4.105, -6.828, 11.897], [-3.337, -0.525, 11.914], [-8.053, -7.064, 11.896], [-8.58, 2.298, 11.925], [-6.191, 2.125, 11.937], [-9.657, -2.645, 11.949], [-6.307, -3.151, 11.959], [-3.901, -2.977, 12.105], [-4.496, 2.283, 14.061], [-7.457, 0.896, 14.08], [-7.121, 4.086, 14.099], [-2.548, -6.062, 14.102], [-1.911, 0.481, 14.11], [-4.881, -0.995, 14.125], [-10.765, -3.74, 14.154], [-8.115, -5.528, 14.163], [-7.835, -2.37, 14.158], [-5.523, -7.405, 14.178], [-2.235, -2.785, 14.182], [-5.161, -4.192, 14.199], [-9.17, -7.128, 15.378], [-5.594, 0.75, 15.384], [-3.626, -7.566, 15.399], [-3.026, -1.093, 15.404], [-3.988, -10.836, 15.418], [-8.555, -0.658, 15.42], [-3.295, -4.357, 15.427], [-5.932, -2.511, 15.432], [-8.187, 2.589, 15.428], [-8.913, -3.865, 15.447], [-6.29, -5.732, 15.449], [-6.595, -8.949, 15.45], [-9.972, -5.435, 16.736], [-6.695, -0.795, 16.736], [-3.756, 0.589, 16.738], [-1.144, -1.253, 16.739], [-9.291, 1.047, 16.741], [-6.356, 2.435, 16.735], [-4.405, -5.886, 16.758], [-4.732, -9.114, 16.753], [-7.358, -7.266, 16.763], [-9.646, -2.178, 16.771], [-7.031, -4.032, 16.772], [-4.074, -2.647, 16.775], [-7.442, 0.906, 18.074], [-2.217, -2.797, 18.083], [-2.546, -6.02, 18.085], [-10.718, -3.727, 18.082], [-7.128, 4.13, 18.074], [-4.838, -0.943, 18.076], [-5.164, -4.182, 18.088], [-5.494, -7.416, 18.087], [-1.9, 0.442, 18.076], [-7.779, -2.323, 18.086], [-8.114, -5.566, 18.088], [-4.509, 2.285, 18.083], [-3.31, -4.329, 19.437], [-5.924, -2.478, 19.434], [-6.252, -5.714, 19.442], [-6.578, -8.949, 19.436], [-2.984, -1.094, 19.433], [-8.535, -0.629, 19.434], [-8.867, -3.865, 19.439], [-9.194, -7.101, 19.436], [-5.596, 0.754, 19.429], [-3.639, -7.561, 19.439], [-3.965, -10.798, 19.432], [-8.21, 2.603, 19.429], [-9.293, 1.067, 20.759], [-4.068, -2.63, 20.759], [-4.394, -5.862, 20.764], [-4.719, -9.095, 20.761], [-1.125, -1.243, 20.756], [-6.68, -0.78, 20.757], [-7.007, -4.012, 20.762], [-7.333, -7.247, 20.762], [-3.74, 0.605, 20.759], [-9.62, -2.162, 20.76], [-9.947, -5.397, 20.76], [-6.353, 2.453, 20.757], [-5.156, -4.162, 22.095], [-7.768, -2.313, 22.091], [-8.092, -5.545, 22.093], [-4.497, 2.31, 22.086], [-4.829, -0.93, 22.086], [-2.541, -6.01, 22.092], [-10.709, -3.695, 22.092], [-7.111, 4.157, 22.082], [-7.438, 0.919, 22.085], [-5.479, -7.393, 22.096], [-1.884, 0.46, 22.082], [-2.214, -2.777, 22.082], [-3.3, -4.316, 23.439], [-5.922, -2.463, 23.442], [-6.235, -5.689, 23.448], [-6.56, -8.924, 23.438], [-2.975, -1.089, 23.426], [-8.522, -0.622, 23.438], [-8.848, -3.834, 23.44], [-9.167, -7.078, 23.435], [-5.581, 0.77, 23.43], [-3.617, -7.541, 23.451], [-3.946, -10.77, 23.433], [-8.191, 2.614, 23.425]]}, "structure_relaxed_in_r2scan": {"lattice_angstrom": [[-7.841, 5.545, 0.0], [-3.921, -11.089, 0.0], [4.27, 3.016, 41.449]], "species": ["Zr", "Zr", "Zr", "Zr", "Zr", "Zr", "Zr", "Zr", "Zr", "Zr", "Zr", "Zr", "N", "N", "N", "N", "N", "N", "N", "N", "N", "N", "N", "N", "Zr", "Zr", "Zr", "Zr", "Zr", "Zr", "Zr", "Zr", "Zr", "Zr", "Zr", "Zr", "Ge", "Ge", "Si", "Si", "Si", "Ge", "Si", "Ge", "Si", "Ge", "Ge", "Ge", "Ge", "Si", "Si", "Ge", "Ge", "Si", "Ge", "Si", "Si", "Ge", "Si", "Ge", "Si", "Ge", "Ge", "Si", "Si", "Ge", "Si", "Ge", "Si", "Si", "Si", "Si", "Si", "Ge", "Ge", "Ge", "Ge", "Ge", "Si", "Si", "Si", "Si", "Si", "Ge", "Ge", "Ge", "Ge", "Ge", "Si", "Si", "Si", "Si", "Si", "Ge", "Ge", "Ge", "Ge", "Ge", "Si", "Si", "Si", "Si", "Si", "Ge", "Ge", "Ge", "Ge", "Ge", "Si", "Si", "Si", "Si", "Si", "Ge", "Ge", "Ge", "Ge", "Ge", "Si", "Si", "Si", "Si", "Si", "Ge", "Ge", "Ge", "Ge", "Ge", "Si", "Si", "Si", "Si", "Si", "Ge", "Ge", "Ge", "Ge", "Ge", "Ge", "Si", "Ge", "Ge", "Si", "Ge", "Ge", "Si", "Si", "Si", "Ge", "Si", "Si", "Ge", "Si", "Ge", "Ge", "Si", "Si", "Ge", "Ge", "Si", "Ge", "Ge", "Ge", "Ge", "Si", "Si", "Si", "Si", "Ge", "Zr", "Zr", "Zr", "Zr", "Zr", "Zr", "Zr", "Zr", "Zr", "Zr", "Zr", "Zr", "N", "N", "N", "N", "N", "N", "N", "N", "N", "N", "N", "N", "Zr", "Zr", "Zr", "Zr", "Zr", "Zr", "Zr", "Zr", "Zr", "Zr", "Zr", "Zr", "N", "N", "N", "N", "N", "N", "N", "N", "N", "N", "N", "N", "Zr", "Zr", "Zr", "Zr", "Zr", "Zr", "Zr", "Zr", "Zr", "Zr", "Zr", "Zr", "N", "N", "N", "N", "N", "N", "N", "N", "N", "N", "N", "N", "Zr", "Zr", "Zr", "Zr", "Zr", "Zr", "Zr", "Zr", "Zr", "Zr", "Zr", "Zr", "N", "N", "N", "N", "N", "N", "N", "N", "N", "N", "N", "N"], "cartesian_positions_angstrom": [[-7.987, -2.362, -16.799], [-5.384, -4.197, -16.767], [-2.445, -2.813, -16.744], [-5.698, -7.427, -16.765], [-2.76, -6.042, -16.754], [-8.343, -5.596, -16.746], [-10.947, -3.73, -16.722], [-5.057, -0.963, -16.734], [-4.734, 2.259, -16.722], [-7.664, 0.9, -16.732], [-7.349, 4.123, -16.711], [-2.125, 0.422, -16.716], [-3.53, -4.34, -15.488], [-6.499, -5.766, -15.491], [-8.709, -0.66, -15.5], [-6.128, -2.538, -15.479], [-3.195, -1.09, -15.455], [-9.073, -3.873, -15.456], [-4.198, -10.825, -15.433], [-6.763, -8.977, -15.476], [-3.86, -7.561, -15.464], [-9.44, -7.118, -15.433], [-8.46, 2.602, -15.429], [-5.824, 0.744, -15.435], [-4.626, -5.867, -14.231], [-6.885, -0.859, -14.205], [-7.552, -7.306, -14.181], [-9.798, -2.157, -14.184], [-7.199, -4.042, -14.194], [-4.219, -2.656, -14.142], [-1.714, -4.503, -14.149], [-10.212, -5.378, -14.088], [-1.364, -1.27, -14.098], [-3.991, 0.632, -14.084], [-6.581, 2.424, -14.113], [-4.921, -9.087, -14.124], [-8.094, 0.131, -12.056], [-5.848, -6.97, -12.002], [-5.717, -3.278, -11.982], [-2.061, -2.89, -11.975], [-4.997, 2.269, -11.919], [-7.554, 4.327, -11.921], [-10.316, -3.436, -11.911], [-7.973, -2.426, -12.007], [-6.506, -9.316, -11.954], [-3.302, -6.556, -11.926], [-8.71, -6.333, -11.917], [-4.092, -1.183, -11.868], [-5.78, -4.266, -9.824], [-7.877, -5.509, -9.822], [-3.717, -5.518, -9.781], [-5.705, 1.435, -9.744], [-1.969, -3.857, -9.715], [-7.836, 0.353, -9.741], [-2.008, 1.108, -9.739], [-7.836, 5.36, -9.745], [-3.988, -0.211, -9.656], [-9.904, -4.202, -9.674], [-5.91, -2.823, -7.876], [-7.834, -1.347, -7.969], [-5.882, -8.353, -7.935], [-7.814, -6.919, -7.873], [-3.917, -6.938, -7.864], [-5.824, 2.788, -7.793], [-9.806, -2.725, -7.829], [-7.816, 4.112, -7.74], [-1.98, -2.703, -7.683], [-3.982, -1.459, -7.68], [-3.93, 0.035, -5.839], [-7.827, -5.557, -5.887], [0.02, 0.033, -5.86], [-3.95, -5.554, -5.893], [-7.827, -0.03, -5.918], [-5.907, -4.158, -5.879], [-5.886, 1.386, -5.861], [-1.961, -4.211, -5.851], [-1.953, 1.41, -5.908], [-9.769, -4.145, -5.885], [-5.881, -8.317, -3.921], [-5.881, -2.772, -3.921], [-9.802, -2.772, -3.921], [-1.96, -2.772, -3.921], [-5.881, 2.772, -3.921], [-3.921, -1.386, -3.921], [-7.841, -6.931, -3.921], [-7.841, 4.158, -3.921], [-3.921, -6.931, -3.921], [-7.841, -1.386, -3.921], [-3.921, -5.545, -1.96], [-3.921, 0.0, -1.96], [-7.841, 0.0, -1.96], [-11.762, -5.545, -1.96], [-7.841, -5.545, -1.96], [-1.96, 1.386, -1.96], [-5.881, -4.158, -1.96], [-9.802, -4.158, -1.96], [-1.96, -4.158, -1.96], [-5.881, 1.386, -1.96], [-1.96, -2.772, 0.0], [-5.881, -8.317, 0.0], [-5.881, 2.772, 0.0], [-9.802, -2.772, 0.0], [-5.881, -2.772, 0.0], [-3.921, -6.931, 0.0], [-3.921, -1.386, 0.0], [-7.841, -1.386, 0.0], [-7.841, 4.158, 0.0], [-7.841, -6.931, 0.0], [-11.762, -5.545, 1.96], [-3.921, -5.545, 1.96], [-7.841, -5.545, 1.96], [-7.841, 0.0, 1.96], [-3.921, 0.0, 1.96], [-1.96, -4.158, 1.96], [-1.96, 1.386, 1.96], [-5.881, 1.386, 1.96], [-9.802, -4.158, 1.96], [-5.881, -4.158, 1.96], [-9.802, -2.772, 3.921], [-1.96, -2.772, 3.921], [-5.881, -2.772, 3.921], [-5.881, 2.772, 3.921], [-5.881, -8.317, 3.921], [-7.841, 4.158, 3.921], [-3.921, -6.931, 3.921], [-7.841, -6.931, 3.921], [-7.841, -1.386, 3.921], [-3.921, -1.386, 3.921], [-7.847, -0.014, 5.874], [-0.017, -0.003, 5.881], [-3.931, -0.027, 5.906], [-7.859, -5.517, 5.866], [-3.885, -5.532, 5.872], [-9.829, -4.155, 5.88], [-1.942, -4.136, 5.9], [-5.862, -4.177, 5.876], [-5.892, 1.366, 5.872], [-1.975, 1.384, 5.874], [-7.834, -1.489, 7.768], [-5.879, -8.182, 7.726], [-3.922, -1.436, 7.881], [-7.899, -6.922, 7.793], [-5.909, 2.783, 7.8], [-7.848, 4.184, 7.866], [-3.884, -6.883, 7.844], [-9.816, -2.818, 7.872], [-1.945, -2.792, 7.909], [-5.884, -2.846, 7.866], [-5.851, -9.548, 9.618], [-7.788, -0.053, 9.631], [-3.848, 0.139, 9.681], [-5.882, 1.398, 9.73], [-3.965, -10.977, 9.775], [-6.012, -4.269, 9.821], [-1.897, -4.209, 9.868], [-7.925, -5.719, 9.854], [-3.943, -5.565, 9.871], [-9.755, -4.131, 9.917], [-7.725, -0.957, 11.822], [-5.879, -8.714, 11.865], [-0.728, -0.85, 11.857], [-3.966, -6.926, 11.864], [-3.311, -0.538, 11.886], [-7.832, -7.041, 11.911], [-8.672, 2.206, 11.924], [-6.229, 2.233, 11.95], [-9.61, -2.667, 11.897], [-6.315, -3.161, 11.944], [-3.867, -2.99, 11.995], [-4.511, 2.344, 14.036], [-7.429, 0.946, 14.057], [-7.117, 4.14, 14.11], [-2.524, -5.981, 14.071], [-1.887, 0.513, 14.083], [-4.859, -0.931, 14.096], [-10.756, -3.652, 14.13], [-8.081, -5.467, 14.153], [-7.823, -2.32, 14.126], [-5.533, -7.34, 14.126], [-2.218, -2.714, 14.158], [-5.15, -4.118, 14.181], [-9.16, -7.074, 15.387], [-5.578, 0.811, 15.393], [-3.612, -7.497, 15.392], [-3.015, -1.025, 15.434], [-3.974, -10.767, 15.407], [-8.536, -0.594, 15.43], [-3.27, -4.29, 15.436], [-5.926, -2.454, 15.449], [-8.179, 2.654, 15.429], [-8.919, -3.796, 15.439], [-6.269, -5.669, 15.425], [-6.588, -8.905, 15.437], [-9.963, -5.369, 16.679], [-6.672, -0.741, 16.678], [-3.731, 0.652, 16.688], [-1.128, -1.184, 16.697], [-9.282, 1.119, 16.696], [-6.341, 2.494, 16.691], [-4.404, -5.826, 16.694], [-4.71, -9.046, 16.696], [-7.334, -7.194, 16.703], [-9.636, -2.119, 16.727], [-7.021, -3.978, 16.711], [-4.063, -2.589, 16.722], [-7.435, 0.942, 18.041], [-2.207, -2.741, 18.049], [-2.541, -5.959, 18.034], [-10.713, -3.671, 18.044], [-7.116, 4.186, 18.043], [-4.83, -0.887, 18.035], [-5.153, -4.124, 18.057], [-5.485, -7.361, 18.05], [-1.885, 0.499, 18.037], [-7.766, -2.271, 18.049], [-8.106, -5.514, 18.048], [-4.502, 2.342, 18.044], [-3.288, -4.287, 19.412], [-5.921, -2.424, 19.413], [-6.242, -5.664, 19.42], [-6.568, -8.899, 19.396], [-2.981, -1.051, 19.41], [-8.54, -0.587, 19.41], [-8.861, -3.819, 19.414], [-9.175, -7.05, 19.413], [-5.588, 0.809, 19.403], [-3.627, -7.503, 19.411], [-3.952, -10.738, 19.403], [-8.197, 2.651, 19.401], [-9.281, 1.121, 20.709], [-4.074, -2.588, 20.703], [-4.391, -5.808, 20.708], [-4.713, -9.047, 20.705], [-1.113, -1.189, 20.696], [-6.672, -0.733, 20.702], [-6.996, -3.962, 20.708], [-7.324, -7.197, 20.706], [-3.73, 0.66, 20.694], [-9.615, -2.116, 20.711], [-9.953, -5.356, 20.706], [-6.349, 2.508, 20.701], [-5.152, -4.112, 22.005], [-7.758, -2.272, 22.014], [-8.094, -5.491, 21.999], [-4.486, 2.358, 21.992], [-4.807, -0.87, 22.005], [-2.534, -5.957, 22.004], [-10.695, -3.645, 22.014], [-7.104, 4.203, 21.999], [-7.429, 0.963, 21.991], [-5.476, -7.348, 22.001], [-1.881, 0.506, 22.001], [-2.212, -2.718, 21.998], [-3.298, -4.269, 23.363], [-5.918, -2.408, 23.368], [-6.232, -5.636, 23.374], [-6.552, -8.868, 23.368], [-2.973, -1.052, 23.358], [-8.521, -0.579, 23.365], [-8.846, -3.795, 23.38], [-9.163, -7.032, 23.362], [-5.588, 0.82, 23.358], [-3.626, -7.494, 23.374], [-3.942, -10.722, 23.353], [-8.186, 2.661, 23.342]]}}, {"contact_face": "(110)", "contact_strains_percent": [-1.3, -1.3], "area_angstrom2": 43.5, "formula": "Ge25N23Si26Zr24", "electron_barrier_eV": 0.76, "hole_barrier_eV": 0.28, "interface_energy_J_per_m2": 1.76, "rough_electron_barriers_at_the_semiconductors_upper_and_lower_faces_from_the_field_in_its_middle_eV": [0.9, 0.62], "k_mesh": [6, 4, 1], "largest_force_eV_per_angstrom": 0.064, "relaxation_settled": true, "thickest_mixed_layer_angstrom": 0.0, "contact_atoms": 47, "contact_atoms_over_3.6_angstrom_from_the_semiconductors": 29, "structure_from_the_learned_potential": {"lattice_angstrom": [[0.0, 5.545, 0.0], [-7.841, 0.0, 0.0], [2.874, 1.456, 38.43]], "species": ["Zr", "Zr", "N", "Zr", "N", "N", "N", "N", "Zr", "Zr", "Zr", "N", "N", "Zr", "N", "Zr", "Ge", "Si", "Si", "Si", "Ge", "Si", "Ge", "Ge", "Si", "Si", "Ge", "Si", "Si", "Ge", "Ge", "Si", "Si", "Ge", "Ge", "Si", "Si", "Ge", "Ge", "Si", "Si", "Ge", "Ge", "Si", "Si", "Ge", "Ge", "Si", "Si", "Ge", "Ge", "Si", "Si", "Ge", "Ge", "Ge", "Si", "Si", "Ge", "Ge", "Ge", "Si", "Si", "Ge", "Si", "Ge", "Si", "Zr", "Zr", "N", "Zr", "Zr", "N", "N", "N", "Zr", "Zr", "N", "N", "Zr", "N", "N", "N", "Zr", "Zr", "Zr", "N", "N", "N", "Zr", "Zr", "Zr", "N", "N", "N", "Zr", "Zr", "Zr"], "cartesian_positions_angstrom": [[-0.3, 5.462, -16.077], [-5.572, 1.707, -16.031], [-4.229, 5.432, -16.032], [-2.952, 3.59, -15.947], [-6.84, 3.604, -16.021], [-1.649, 1.745, -16.006], [-4.296, 2.642, -14.472], [-1.551, 4.552, -14.445], [-5.514, 4.507, -14.377], [-0.327, 2.696, -14.371], [-2.967, 0.813, -14.355], [-6.89, 0.826, -14.311], [-1.542, 1.691, -12.932], [-0.375, 5.422, -12.865], [-6.898, 3.539, -12.837], [-5.463, 1.828, -12.722], [-3.597, 4.56, -11.964], [-2.753, 2.194, -11.804], [-6.073, 4.383, -11.484], [-7.722, 5.553, -9.932], [-5.833, 1.533, -9.884], [-3.958, 5.53, -9.737], [-1.98, 1.336, -9.708], [-7.826, 4.188, -7.905], [-5.892, 2.77, -7.845], [-1.94, 2.798, -7.833], [-3.935, 4.12, -7.813], [-3.917, 0.006, -5.885], [-0.0, -0.012, -5.903], [-5.889, 1.381, -5.886], [-1.946, 1.392, -5.882], [-1.96, 2.772, -3.921], [-5.881, 2.772, -3.921], [-3.921, 4.158, -3.921], [0.0, 4.158, -3.921], [0.0, 0.0, -1.96], [-3.921, 0.0, -1.96], [-1.96, 1.386, -1.96], [-5.881, 1.386, -1.96], [-5.881, 2.772, 0.0], [-1.96, 2.772, 0.0], [0.0, 4.158, 0.0], [-3.921, 4.158, 0.0], [-3.921, 0.0, 1.96], [0.0, 0.0, 1.96], [-5.881, 1.386, 1.96], [-1.96, 1.386, 1.96], [-1.96, 2.772, 3.921], [-5.881, 2.772, 3.921], [-3.921, 4.158, 3.921], [0.0, 4.158, 3.921], [-0.002, 0.01, 5.88], [-3.927, -0.012, 5.897], [-1.974, 1.392, 5.892], [-5.873, 1.386, 5.884], [-7.832, 4.137, 7.814], [-1.966, 2.801, 7.84], [-5.881, 2.76, 7.854], [-3.937, 4.173, 7.891], [-1.894, 1.339, 9.72], [-5.981, 1.334, 9.795], [-0.032, 5.384, 9.841], [-3.91, 5.569, 9.869], [-6.41, 2.764, 11.819], [-1.683, 2.257, 11.935], [-3.241, 4.543, 11.948], [-4.076, 2.19, 12.545], [-0.207, 4.988, 12.604], [-5.311, 4.14, 14.134], [-6.647, 0.35, 14.198], [-2.666, 0.473, 14.197], [-0.069, 2.246, 14.227], [-1.328, 4.16, 14.327], [-3.999, 2.299, 14.334], [-3.995, 5.05, 15.777], [-5.338, 1.311, 15.777], [-2.639, 3.25, 15.79], [-6.569, 3.196, 15.791], [-1.377, 1.371, 15.835], [-0.053, 5.055, 15.872], [-3.99, 2.275, 17.432], [-1.374, 4.129, 17.487], [-6.584, 0.432, 17.486], [-5.287, 4.117, 17.466], [-2.684, 0.442, 17.475], [-0.057, 2.283, 17.487], [-1.369, 1.355, 19.109], [-6.592, 3.205, 19.118], [-3.983, 5.05, 19.104], [-0.059, 5.055, 19.13], [-5.29, 1.356, 19.114], [-2.681, 3.201, 19.114], [-1.368, 4.124, 20.784], [-6.602, 0.429, 20.783], [-3.98, 2.283, 20.727], [-0.069, 2.277, 20.764], [-5.291, 4.137, 20.747], [-2.673, 0.425, 20.757]]}, "structure_relaxed_in_r2scan": {"lattice_angstrom": [[0.0, 5.545, 0.0], [-7.841, 0.0, 0.0], [2.927, 1.421, 38.413]], "species": ["Zr", "Zr", "N", "Zr", "N", "N", "N", "N", "Zr", "Zr", "Zr", "N", "N", "Zr", "N", "Zr", "Ge", "Si", "Si", "Si", "Ge", "Si", "Ge", "Ge", "Si", "Si", "Ge", "Si", "Si", "Ge", "Ge", "Si", "Si", "Ge", "Ge", "Si", "Si", "Ge", "Ge", "Si", "Si", "Ge", "Ge", "Si", "Si", "Ge", "Ge", "Si", "Si", "Ge", "Ge", "Si", "Si", "Ge", "Ge", "Ge", "Si", "Si", "Ge", "Ge", "Ge", "Si", "Si", "Ge", "Si", "Ge", "Si", "Zr", "Zr", "N", "Zr", "Zr", "N", "N", "N", "Zr", "Zr", "N", "N", "Zr", "N", "N", "N", "Zr", "Zr", "Zr", "N", "N", "N", "Zr", "Zr", "Zr", "N", "N", "N", "Zr", "Zr", "Zr"], "cartesian_positions_angstrom": [[-0.355, 5.512, -16.076], [-5.642, 1.757, -16.035], [-4.287, 5.483, -16.04], [-3.009, 3.63, -15.97], [-6.914, 3.652, -16.03], [-1.714, 1.784, -16.021], [-4.358, 2.664, -14.487], [-1.606, 4.596, -14.46], [-5.595, 4.539, -14.411], [-0.406, 2.724, -14.384], [-3.051, 0.854, -14.362], [-6.951, 0.872, -14.324], [-1.614, 1.745, -12.942], [-0.448, 5.468, -12.859], [-7.0, 3.574, -12.841], [-5.54, 1.898, -12.729], [-3.752, 4.62, -11.988], [-2.857, 2.224, -11.81], [-6.185, 4.403, -11.493], [-7.572, 5.512, -9.856], [-5.744, 1.556, -9.878], [-3.896, 5.525, -9.706], [-1.924, 1.319, -9.778], [-7.784, 4.162, -7.856], [-5.839, 2.756, -7.822], [-1.876, 2.744, -7.842], [-3.874, 4.089, -7.816], [-3.878, -0.013, -5.888], [0.029, -0.01, -5.882], [-5.851, 1.364, -5.878], [-1.919, 1.378, -5.874], [-1.96, 2.772, -3.921], [-5.881, 2.772, -3.921], [-3.921, 4.158, -3.921], [0.0, 4.158, -3.921], [0.0, 0.0, -1.96], [-3.921, 0.0, -1.96], [-1.96, 1.386, -1.96], [-5.881, 1.386, -1.96], [-5.881, 2.772, 0.0], [-1.96, 2.772, 0.0], [0.0, 4.158, 0.0], [-3.921, 4.158, 0.0], [-3.921, 0.0, 1.96], [0.0, 0.0, 1.96], [-5.881, 1.386, 1.96], [-1.96, 1.386, 1.96], [-1.96, 2.772, 3.921], [-5.881, 2.772, 3.921], [-3.921, 4.158, 3.921], [0.0, 4.158, 3.921], [0.005, 0.006, 5.885], [-3.922, -0.007, 5.891], [-1.966, 1.39, 5.888], [-5.871, 1.379, 5.871], [-7.815, 4.148, 7.83], [-1.954, 2.809, 7.829], [-5.876, 2.745, 7.84], [-3.938, 4.169, 7.874], [-1.885, 1.349, 9.703], [-5.968, 1.337, 9.792], [-0.029, 5.381, 9.873], [-3.886, 5.568, 9.835], [-6.389, 2.787, 11.836], [-1.722, 2.268, 11.928], [-3.234, 4.536, 11.915], [-4.082, 2.19, 12.551], [-0.199, 4.988, 12.629], [-5.319, 4.141, 14.156], [-6.648, 0.342, 14.22], [-2.671, 0.449, 14.18], [-0.082, 2.245, 14.217], [-1.318, 4.189, 14.332], [-4.002, 2.295, 14.343], [-3.996, 5.057, 15.8], [-5.333, 1.32, 15.792], [-2.647, 3.242, 15.798], [-6.584, 3.199, 15.811], [-1.386, 1.354, 15.851], [-0.063, 5.052, 15.866], [-3.994, 2.28, 17.44], [-1.386, 4.132, 17.477], [-6.591, 0.436, 17.475], [-5.293, 4.118, 17.443], [-2.688, 0.451, 17.449], [-0.058, 2.292, 17.47], [-1.374, 1.367, 19.097], [-6.601, 3.21, 19.122], [-3.987, 5.061, 19.084], [-0.072, 5.054, 19.102], [-5.304, 1.36, 19.107], [-2.688, 3.204, 19.115], [-1.378, 4.118, 20.777], [-6.609, 0.431, 20.764], [-3.993, 2.284, 20.707], [-0.076, 2.28, 20.774], [-5.284, 4.146, 20.734], [-2.67, 0.432, 20.762]]}}, {"contact_face": "(100)", "contact_strains_percent": [4.7, -1.3], "area_angstrom2": 65.2, "formula": "Ge39N36Si41Zr36", "electron_barrier_eV": 0.88, "hole_barrier_eV": 0.16, "interface_energy_J_per_m2": 1.64, "k_mesh": [4, 4, 1], "largest_force_eV_per_angstrom": 0.059, "relaxation_settled": true, "thickest_mixed_layer_angstrom": 0.0, "contact_atoms": 72, "contact_atoms_over_3.6_angstrom_from_the_semiconductors": 48, "structure_from_the_learned_potential": {"lattice_angstrom": [[3.921, 5.545, 0.0], [-7.841, 5.545, 0.0], [-0.349, 2.289, 40.756]], "species": ["N", "N", "Zr", "Zr", "Zr", "N", "N", "Zr", "N", "Zr", "N", "Zr", "N", "N", "N", "N", "N", "N", "Zr", "Zr", "Zr", "Zr", "Zr", "Zr", "Si", "Ge", "Si", "Si", "Ge", "Si", "Ge", "Si", "Ge", "Ge", "Si", "Ge", "Si", "Si", "Si", "Ge", "Ge", "Si", "Ge", "Si", "Si", "Si", "Ge", "Ge", "Ge", "Si", "Si", "Si", "Ge", "Ge", "Ge", "Si", "Si", "Si", "Ge", "Ge", "Ge", "Si", "Si", "Si", "Ge", "Ge", "Ge", "Si", "Si", "Si", "Ge", "Ge", "Ge", "Si", "Si", "Si", "Ge", "Ge", "Ge", "Si", "Si", "Si", "Ge", "Ge", "Ge", "Ge", "Si", "Ge", "Ge", "Si", "Si", "Ge", "Si", "Si", "Ge", "Ge", "Si", "Ge", "Si", "Ge", "Si", "Si", "Ge", "Si", "Zr", "Zr", "Zr", "Zr", "Zr", "Zr", "N", "N", "N", "N", "N", "N", "Zr", "Zr", "N", "N", "Zr", "N", "N", "Zr", "Zr", "Zr", "N", "N", "N", "N", "N", "N", "N", "N", "Zr", "Zr", "Zr", "Zr", "Zr", "Zr", "N", "N", "N", "N", "N", "N", "Zr", "Zr", "Zr", "Zr", "Zr", "Zr"], "cartesian_positions_angstrom": [[-1.94, 7.742, -16.904], [-3.904, 4.954, -16.901], [-4.234, 7.271, -16.978], [-1.614, 5.433, -16.972], [0.996, 3.574, -16.969], [-6.52, 6.821, -16.871], [0.676, 5.875, -16.859], [-3.578, 2.638, -16.95], [-1.289, 3.114, -16.851], [-6.195, 4.516, -16.95], [-4.557, 9.586, -16.861], [-0.961, 0.808, -16.93], [0.997, 3.574, -14.788], [0.33, 8.161, -14.761], [-6.172, 4.532, -14.747], [-0.958, 0.824, -14.733], [-4.206, 7.25, -14.73], [-1.636, 5.45, -14.723], [-3.933, 4.982, -14.666], [-1.913, 7.717, -14.641], [-4.552, 9.485, -14.612], [-1.306, 3.222, -14.592], [0.612, 5.827, -14.557], [-6.456, 6.868, -14.553], [-0.966, 0.774, -12.908], [-3.873, 4.185, -11.911], [-6.005, 8.172, -11.9], [-1.93, 8.314, -11.873], [0.123, 4.335, -11.878], [-1.824, 2.809, -11.703], [-4.007, 9.619, -11.667], [-3.877, 5.496, -9.883], [-1.984, 6.979, -9.859], [-5.857, 6.878, -9.866], [-0.018, 5.598, -9.855], [1.982, 6.947, -9.745], [-3.937, 11.071, -9.756], [-5.889, 8.285, -7.893], [-1.951, 8.311, -7.86], [0.021, 4.188, -7.885], [-3.918, 4.177, -7.866], [-1.948, 2.806, -7.821], [-3.925, 9.674, -7.816], [-3.922, 5.548, -5.891], [-7.843, 5.542, -5.878], [0.01, 5.541, -5.893], [-1.951, 6.931, -5.891], [-5.885, 6.937, -5.896], [1.966, 6.938, -5.879], [-1.96, 8.317, -3.921], [-5.881, 8.317, -3.921], [-1.96, 2.772, -3.921], [-3.921, 4.158, -3.921], [-3.921, 9.703, -3.921], [0.0, 4.158, -3.921], [-3.921, 5.545, -1.96], [0.0, 0.0, -1.96], [0.0, 5.545, -1.96], [-1.96, 6.931, -1.96], [-5.881, 6.931, -1.96], [1.96, 6.931, -1.96], [-1.96, 8.317, 0.0], [-5.881, 8.317, 0.0], [-1.96, 2.772, 0.0], [-3.921, 4.158, 0.0], [-3.921, 9.703, 0.0], [0.0, 4.158, 0.0], [-3.921, 5.545, 1.96], [-7.841, 5.545, 1.96], [0.0, 5.545, 1.96], [-1.96, 6.931, 1.96], [-5.881, 6.931, 1.96], [1.96, 6.931, 1.96], [-1.96, 8.317, 3.921], [1.96, 2.772, 3.921], [-1.96, 2.772, 3.921], [-3.921, 4.158, 3.921], [-3.921, 9.703, 3.921], [0.0, 4.158, 3.921], [-3.928, 5.546, 5.893], [-7.849, 5.539, 5.878], [0.004, 5.539, 5.893], [-1.956, 6.929, 5.891], [-5.89, 6.934, 5.896], [1.961, 6.935, 5.878], [-3.936, 9.668, 7.816], [-1.958, 2.801, 7.821], [-3.928, 4.173, 7.868], [0.01, 4.181, 7.882], [-1.961, 8.306, 7.862], [-5.899, 8.279, 7.893], [1.966, 6.936, 9.741], [-3.952, 11.06, 9.758], [-0.032, 5.586, 9.853], [-5.873, 6.869, 9.866], [-1.996, 6.972, 9.86], [-3.891, 5.489, 9.887], [-4.024, 9.605, 11.669], [-1.843, 2.796, 11.702], [0.105, 4.324, 11.876], [-1.944, 8.299, 11.88], [1.813, 2.612, 11.903], [-3.891, 4.172, 11.913], [2.909, 6.298, 12.906], [-6.485, 6.846, 14.556], [0.584, 5.803, 14.562], [-1.336, 3.196, 14.604], [-4.58, 9.464, 14.616], [-1.943, 7.694, 14.646], [-3.96, 4.955, 14.67], [-1.665, 5.424, 14.727], [-4.236, 7.226, 14.726], [-0.985, 0.804, 14.73], [-6.202, 4.505, 14.741], [0.303, 8.14, 14.762], [0.965, 3.549, 14.787], [-0.988, 0.786, 16.933], [-6.222, 4.493, 16.95], [-4.584, 9.563, 16.859], [-1.316, 3.09, 16.862], [-3.605, 2.614, 16.957], [0.649, 5.852, 16.865], [-6.547, 6.798, 16.872], [0.969, 3.552, 16.972], [-1.641, 5.409, 16.98], [-4.26, 7.247, 16.977], [-3.932, 4.931, 16.908], [-1.967, 7.718, 16.908], [-6.214, 4.479, 19.244], [-3.6, 2.628, 19.254], [-0.987, 0.783, 19.224], [-4.255, 7.249, 19.253], [-1.64, 5.402, 19.26], [0.972, 3.553, 19.254], [-3.928, 4.942, 19.241], [-1.318, 3.094, 19.245], [-6.544, 6.79, 19.24], [-1.968, 7.711, 19.243], [0.646, 5.864, 19.241], [-4.58, 9.562, 19.233], [-1.965, 7.714, 21.508], [0.648, 5.864, 21.504], [-4.58, 9.562, 21.498], [-3.927, 4.938, 21.513], [-1.312, 3.092, 21.535], [-6.541, 6.789, 21.509], [-3.599, 2.63, 21.522], [-0.985, 0.783, 21.516], [-6.216, 4.48, 21.517], [-1.642, 5.404, 21.524], [0.973, 3.557, 21.516], [-4.255, 7.254, 21.52]]}, "structure_relaxed_in_r2scan": {"lattice_angstrom": [[3.921, 5.545, 0.0], [-7.841, 5.545, 0.0], [-0.351, 2.298, 40.65]], "species": ["N", "N", "Zr", "Zr", "Zr", "N", "N", "Zr", "N", "Zr", "N", "Zr", "N", "N", "N", "N", "N", "N", "Zr", "Zr", "Zr", "Zr", "Zr", "Zr", "Si", "Ge", "Si", "Si", "Ge", "Si", "Ge", "Si", "Ge", "Ge", "Si", "Ge", "Si", "Si", "Si", "Ge", "Ge", "Si", "Ge", "Si", "Si", "Si", "Ge", "Ge", "Ge", "Si", "Si", "Si", "Ge", "Ge", "Ge", "Si", "Si", "Si", "Ge", "Ge", "Ge", "Si", "Si", "Si", "Ge", "Ge", "Ge", "Si", "Si", "Si", "Ge", "Ge", "Ge", "Si", "Si", "Si", "Ge", "Ge", "Ge", "Si", "Si", "Si", "Ge", "Ge", "Ge", "Ge", "Si", "Ge", "Ge", "Si", "Si", "Ge", "Si", "Si", "Ge", "Ge", "Si", "Ge", "Si", "Ge", "Si", "Si", "Ge", "Si", "Zr", "Zr", "Zr", "Zr", "Zr", "Zr", "N", "N", "N", "N", "N", "N", "Zr", "Zr", "N", "N", "Zr", "N", "N", "Zr", "Zr", "Zr", "N", "N", "N", "N", "N", "N", "N", "N", "Zr", "Zr", "Zr", "Zr", "Zr", "Zr", "N", "N", "N", "N", "N", "N", "Zr", "Zr", "Zr", "Zr", "Zr", "Zr"], "cartesian_positions_angstrom": [[-1.941, 7.721, -16.875], [-3.904, 4.936, -16.871], [-4.233, 7.244, -16.943], [-1.618, 5.419, -16.937], [0.999, 3.552, -16.927], [-6.523, 6.8, -16.854], [0.673, 5.861, -16.84], [-3.576, 2.622, -16.897], [-1.291, 3.094, -16.816], [-6.196, 4.486, -16.914], [-4.555, 9.566, -16.814], [-0.965, 0.782, -16.855], [0.999, 3.553, -14.772], [0.32, 8.122, -14.724], [-6.171, 4.516, -14.72], [-0.966, 0.792, -14.672], [-4.204, 7.222, -14.693], [-1.642, 5.435, -14.693], [-3.923, 4.972, -14.628], [-1.938, 7.674, -14.616], [-4.562, 9.436, -14.557], [-1.288, 3.221, -14.542], [0.619, 5.817, -14.485], [-6.47, 6.837, -14.479], [-0.951, 0.766, -12.863], [-3.878, 4.188, -11.893], [-6.01, 8.201, -11.921], [-1.943, 8.342, -11.891], [0.098, 4.324, -11.9], [-1.831, 2.792, -11.66], [-4.028, 9.673, -11.63], [-3.872, 5.511, -9.867], [-1.989, 6.995, -9.864], [-5.85, 6.9, -9.869], [-0.028, 5.59, -9.854], [1.968, 6.935, -9.708], [-3.925, 11.098, -9.712], [-5.882, 8.298, -7.888], [-1.943, 8.312, -7.859], [0.012, 4.186, -7.88], [-3.924, 4.188, -7.859], [-1.959, 2.82, -7.802], [-3.913, 9.67, -7.8], [-3.922, 5.552, -5.886], [-7.842, 5.546, -5.872], [0.007, 5.54, -5.891], [-1.952, 6.934, -5.89], [-5.884, 6.941, -5.896], [1.964, 6.938, -5.875], [-1.96, 8.317, -3.921], [-5.881, 8.317, -3.921], [-1.96, 2.772, -3.921], [-3.921, 4.158, -3.921], [-3.921, 9.703, -3.921], [0.0, 4.158, -3.921], [-3.921, 5.545, -1.96], [0.0, 0.0, -1.96], [0.0, 5.545, -1.96], [-1.96, 6.931, -1.96], [-5.881, 6.931, -1.96], [1.96, 6.931, -1.96], [-1.96, 8.317, 0.0], [-5.881, 8.317, 0.0], [-1.96, 2.772, 0.0], [-3.921, 4.158, 0.0], [-3.921, 9.703, 0.0], [0.0, 4.158, 0.0], [-3.921, 5.545, 1.96], [-7.841, 5.545, 1.96], [0.0, 5.545, 1.96], [-1.96, 6.931, 1.96], [-5.881, 6.931, 1.96], [1.96, 6.931, 1.96], [-1.96, 8.317, 3.921], [1.96, 2.772, 3.921], [-1.96, 2.772, 3.921], [-3.921, 4.158, 3.921], [-3.921, 9.703, 3.921], [0.0, 4.158, 3.921], [-3.924, 5.549, 5.89], [-7.844, 5.544, 5.874], [0.005, 5.539, 5.894], [-1.954, 6.932, 5.891], [-5.885, 6.94, 5.898], [1.962, 6.937, 5.878], [-3.916, 9.667, 7.804], [-1.962, 2.816, 7.808], [-3.927, 4.184, 7.866], [0.01, 4.183, 7.884], [-1.947, 8.308, 7.862], [-5.885, 8.295, 7.892], [1.967, 6.929, 9.714], [-3.926, 11.092, 9.72], [-0.031, 5.585, 9.859], [-5.854, 6.898, 9.876], [-1.993, 6.989, 9.867], [-3.876, 5.506, 9.877], [-4.03, 9.663, 11.638], [-1.835, 2.787, 11.668], [0.094, 4.324, 11.91], [-1.947, 8.325, 11.9], [1.827, 2.656, 11.929], [-3.884, 4.175, 11.903], [2.949, 6.305, 12.875], [-6.5, 6.834, 14.491], [0.59, 5.807, 14.499], [-1.321, 3.212, 14.541], [-4.589, 9.428, 14.584], [-1.961, 7.668, 14.633], [-3.948, 4.967, 14.638], [-1.668, 5.422, 14.711], [-4.23, 7.208, 14.704], [-0.992, 0.778, 14.684], [-6.199, 4.512, 14.725], [0.295, 8.119, 14.746], [0.966, 3.544, 14.786], [-0.987, 0.779, 16.867], [-6.22, 4.478, 16.915], [-4.586, 9.556, 16.833], [-1.322, 3.083, 16.826], [-3.602, 2.611, 16.927], [0.647, 5.848, 16.856], [-6.548, 6.788, 16.868], [0.963, 3.542, 16.942], [-1.647, 5.4, 16.958], [-4.259, 7.23, 16.953], [-3.933, 4.92, 16.882], [-1.968, 7.706, 16.894], [-6.221, 4.477, 19.193], [-3.602, 2.614, 19.19], [-0.987, 0.767, 19.136], [-4.264, 7.245, 19.214], [-1.638, 5.397, 19.22], [0.966, 3.534, 19.197], [-3.928, 4.924, 19.205], [-1.321, 3.076, 19.221], [-6.545, 6.783, 19.229], [-1.966, 7.709, 19.204], [0.64, 5.851, 19.233], [-4.582, 9.557, 19.2], [-1.964, 7.698, 21.454], [0.644, 5.862, 21.468], [-4.586, 9.549, 21.442], [-3.931, 4.922, 21.476], [-1.316, 3.086, 21.532], [-6.547, 6.786, 21.474], [-3.601, 2.613, 21.438], [-0.987, 0.781, 21.455], [-6.22, 4.477, 21.459], [-1.644, 5.383, 21.457], [0.976, 3.552, 21.432], [-4.261, 7.236, 21.465]]}}], "notes_on_the_results": {"notes": ["at hole barriers under 0.13 eV the Fermi level is inside r²SCAN's own valence band, whose holes may hold the barrier up", "the search could add or remove atoms at the chemical potentials given, as if from a reservoir, and the interface energy includes what that gained; had the two crystals been their only source, with pure elements left over, the same cells would give 2.17 J/m², or less if those elements reacted in turn"]}, "run_times": ["structure search with the learned potential PET-MAD, 7 runs (98 to 265 atoms): 424 to 1,003 s each on 16 vCPUs (AMD EPYC, Intel Xeon).", "r²SCAN relaxation in our DFT code, 3 runs (98 to 191 atoms): 77 to 451 s each on 16 vCPUs (AMD EPYC, Intel Xeon).", "r²SCAN single point in our DFT code (191 atoms): 472 s on 60 vCPUs (Intel Xeon).", "r²SCAN relaxation in our DFT code (265 atoms): 549 s on 60 vCPUs (AMD EPYC).", "r²SCAN single point in our DFT code (265 atoms): 224 s on 60 vCPUs (AMD EPYC).", "r²SCAN single point in our DFT code, 2 runs (98 to 152 atoms): 96 to 168 s each on 16 vCPUs (AMD EPYC)."]}